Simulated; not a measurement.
{"formula": "BaHg2O2Cl2", "space_group": "P4/mbm", "property": "dielectric response", "method": {"name": "r²SCAN perturbation theory, at 0 K", "program": "dft", "known_error": "In our tests against measurements, in r²SCAN, electronic permittivities of main-group and closed-shell compounds were typically 4% too high (65 crystals), and static ones under 20 were 4% off (85, mostly measured at room temperature)."}, "notes": ["The indices and the reflectance, at normal incidence, hold well below the gap and above the vibrations, and the polarisability is by Clausius and Mossotti's relation. A single permittivity is a mean over directions, and the single index and the reflectance follow from the mean electronic permittivity. The principal indices are listed lowest first, and the birefringence is their spread.", "Tensors have x along a and y in the plane of a and b, and a Born tensor is that of the atom at its site's listed position, with a row for each direction of the field. An element's sites are numbered in the structure's order.", "The listed frequencies are harmonic, at Γ and transverse, with each degenerate set given once. Stability away from Γ wasn't calculated.", "The values leave out spin–orbit coupling.", "The remaining notes are on the crystal's structure and ground state.", "The gap in r²SCAN is typically 20 to 30% too narrow, by our tests."], "structure": {"cell": {"a": 11.906, "c": 4.343}, "sites": [["Ba", "4g", 0.1361, 0.6361, 0], ["Hg", "8j", 0.078, 0.1727, 0.5], ["O", "8j", 0.086, 0.7714, 0.5], ["Cl", "2a", 0, 0, 0], ["Cl", "2c", 0, 0.5, 0.5], ["Cl", "4g", 0.329, 0.829, 0]], "relaxed_in": "r²SCAN", "starting_structure": "a calculated one from the Materials Project"}, "values": {"static_permittivity": 12.1, "electronic_permittivity": 4.05, "ionic_permittivity": 8.0, "refractive_index": 2.01, "principal_refractive_indices": [1.972, 2.032, 2.032], "birefringence": 0.06, "reflectance_below_the_gap": 0.113, "electronic_polarisability_Å3_per_formula_unit": 18.5, "static_permittivity_tensor": [[12.5, 0, 0], [0, 12.5, 0], [0, 0, 11.2]], "electronic_permittivity_tensor": [[4.13, 0, 0], [0, 4.13, 0], [0, 0, 3.89]], "born_charges_e": [{"site": "Ba", "mean": 2.84, "tensor": [[2.71, -0.25, 0], [-0.25, 2.71, 0], [0, 0, 3.1]]}, {"site": "Hg", "mean": 2.0, "tensor": [[2.46, -0.07, 0], [-0.3, 1.92, 0], [0, 0, 1.61]]}, {"site": "O", "mean": -1.83, "tensor": [[-2.2, -0.03, 0], [0.1, -1.89, 0], [0, 0, -1.39]]}, {"site": "Cl1", "mean": -1.55, "tensor": [[-1.25, -0.06, 0], [0.06, -1.25, 0], [0, 0, -2.16]]}, {"site": "Cl2", "mean": -1.42, "tensor": [[-1.34, -0.35, 0], [-0.35, -1.34, 0], [0, 0, -1.58]]}, {"site": "Cl3", "mean": -1.69, "tensor": [[-1.69, 0.42, 0], [0.42, -1.69, 0], [0, 0, -1.67]]}], "infrared_active_frequencies_cm-1": [42, 56, 73, 73, 81, 98, 111, 115, 119, 122, 123, 153, 153, 162, 187, 264, 463, 475, 520, 547], "permittivity_that_each_adds": [0.02, 0.14, 0.06, 1.31, 0.29, 2.88, 0.0, 1.66, 0.05, 0.13, 0.05, 0.22, 0.03, 0.15, 0.26, 0.34, 0.02, 0.01, 0.39, 0.0], "other_optical_frequencies_cm-1": [42, 45, 46, 49, 52, 52, 52, 57, 59, 59, 59, 75, 81, 84, 85, 95, 102, 107, 113, 116, 118, 121, 130, 145, 153, 159, 163, 199, 203, 235, 239, 269, 464, 482, 495, 504, 518, 519, 527, 529], "highest_polar_longitudinal_frequency_cm-1": 560}, "ground_state": {"method": "r²SCAN", "program": "dft", "energy_above_hull_meV_per_atom": 0, "magnetic_order": "none"}, "notes_on_the_results": {"notes": ["Of the 8.00 that the ions add to the mean permittivity, 2.88 comes from the vibration at 98 cm⁻¹ (kinetic energy 82% Cl and 16% Hg), 1.66 from that at 115 cm⁻¹ (89% Cl) and 1.31 from that at 73 cm⁻¹ (50% Ba, 34% Cl and 16% Hg). The lowest vibration that adds 0.1 or more is at 56 cm⁻¹ (38% Cl, 35% Ba and 27% Hg), and adds 0.14. The polar vibrations' mean frequency, weighted by what each adds and taken over inverse squares, is 99 cm⁻¹.", "The lowest optical vibration's kinetic energy is 79% Hg and 15% Ba, and the highest one's 90% O.", "The structure's symmetry forbids piezoelectricity."]}, "run_times": {"this_property": ["r²SCAN DFPT Γ-point phonons, permittivity and Born charges with their ground state (28 atoms, 24 k-points, further k-points of its own for the field's response): 2.6 min on 16 vCPUs (AMD EPYC)."]}}